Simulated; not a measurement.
{"formula": "AgAl5Se8", "space_group": "P-42m", "property": "surface energy and band edges", "of": {"face": "(0 0 1)", "termination": "half a plane of Ag, with 2 Se at 1.60 Å beneath it as cut"}, "method": {"name": "r²SCAN+rVV10 on a slab, with HSE06 for the band edges that are marked so", "program": "dft", "known_error": "In our tests on ten faces, ionisation energies were on average 0.4 eV off in HSE06 and 0.8 in r²SCAN, and up to 1.1 and 1.7 too low (MgO), and seven faces' affinities 0.3 and 0.4 eV off on average, and up to 0.9 and 1.2; the surface energy is untested."}, "notes": ["The cut leaves half of one plane on each side, and a face that ends in a whole plane can have very different values.", "The cut breaks 6.7 Ag–Se (2.62 Å) bonds per nm², for the two new faces together.", "The slab is bare and stoichiometric. A learned potential (PET-OMat) chose its cut and starting positions, from which r²SCAN+rVV10 relaxed it, with its middle held. A reconstruction may have been missed.", "The remaining notes are on the crystal's structure and ground state.", "r²SCAN+rVV10 puts Cu's and Ag's filled d levels too high, so such a compound's gap is typically 0.6 to 1.1 eV too narrow, and can close."], "caution": "Some of these results are doubtful; see the notes after them.", "values": {"surface_energy_J_per_m2": 0.37, "ionisation_energy_eV": 5.32, "electron_affinity_eV": 3.53, "ionisation_energy_hse06_eV": 5.64, "electron_affinity_hse06_eV": 3.39, "gap_at_face_eV": 1.79, "tensile_surface_stress_averaged_over_directions_N_per_m": 0.0, "outer_atoms_move_out_from_slab_middle_A": {"Ag": -1.11}}, "structure": {"cell": {"a": 5.447, "c": 11.552}, "sites": [["Ag", "1a", 0, 0, 0], ["Al", "1b", 0.5, 0.5, 0.5], ["Al", "4m", 0, 0.5, 0.2562], ["Se", "4n", 0.2362, 0.2362, 0.3885], ["Se", "4n", 0.2689, 0.2689, 0.8611]], "relaxed_in": "r²SCAN+rVV10", "starting_structure": "a calculated one, made by putting other elements into a structure from the Materials Project or the Crystallography Open Database and relaxing it with the learned potential PET-OMat", "slab": {"atoms": 56, "thickness_A": 23.1, "surface_cell": {"a": 5.45, "b": 10.89, "gamma": 90.0}}}, "ground_state": {"method": "r²SCAN+rVV10", "program": "dft", "energy_above_hull_meV_per_atom": 14, "magnetic_order": "none"}, "notes_on_the_results": {"notes": ["Relaxing moves Ag atoms by up to 1.1 Å, so the values are of a face that has rearranged, and may no longer end as it was cut."]}, "run_times": {"this_property": ["The learned potential PET-OMat, first guess at the structure, which DFT may not use (14 atoms): 7 s on 4 vCPUs (AMD EPYC).", "The learned potential PET-OMat, screening and relaxations of candidate slabs, 3 runs (at most 128 atoms): from 1.9 min (1 face) to 7.4 min (13 faces) on 16 vCPUs, summing to 11 min.", "r²SCAN+rVV10 relaxation in a fixed cell, 6 runs (cell with vacuum): from 30 s (56 atoms, 6 k-points, 6 steps) to 2.2 min (84 atoms, 4 k-points, 6 steps) on 16 vCPUs (Intel Xeon), summing to 7.6 min.", "r²SCAN+rVV10 single point, 6 runs: from 36 s (28 atoms, 6 k-points, cell with vacuum) to 87 s (28 atoms, 8 k-points, cell with vacuum) on 4 vCPUs (Intel Xeon), summing to 5.6 min.", "r²SCAN+rVV10 single point, 6 runs (cell with vacuum): from 20 s (42 atoms, 8 k-points) to 64 s (84 atoms, 4 k-points) on 16 vCPUs, summing to 4.5 min.", "r²SCAN+rVV10 single point with band energies, 3 runs (cell with vacuum): from 79 s (84 atoms, 4 k-points, bands at 12 k-points) to 3.0 min (70 atoms, 8 k-points, bands at 18 k-points) on 16 vCPUs, summing to 6.1 min.", "r²SCAN+rVV10 single point with band energies, 2 runs (14 atoms, bands at 1 k-point): 18 s (18 k-points) and 23 s (36 k-points) on 4 vCPUs (Intel Xeon).", "HSE06 single point with band energies (14 atoms, 36 k-points, bands at 1 k-point): 10 s on 16 vCPUs (AMD EPYC).", "HSE06 single point, 3 runs (cell with vacuum): from 42 s (42 atoms, 3 k-points) to 3.4 min (56 atoms, 4 k-points) on 16 vCPUs, summing to 5.5 min.", "Together these used 9.8 vCPU-hours.", "These runs were for 3 cuts of its faces together."]}}